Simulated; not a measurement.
{"what": "The passage of one Fe atom through monolayer 1H-WS₂ with a vacancy of one W and all its six S neighbours.", "series": ["Metals through monolayer 1H-WS₂ with a vacancy of one W and all its six S neighbours (the metal changes)", "Fe through openings in monolayer 1H-WS₂ (the opening changes)"], "method": "Plane-wave PAW DFT in our DFT code, with a smooth cutoff about 510 eV, Gaussian smearing of 0.01 eV, a dipole correction and a search for lower electronic states at each minimum and top. Structures, and every value that names no other method, are from r²SCAN+rVV10 on Γ alone, at its own lattice constant. The values of HSE06+rVV10, rev-vdW-DF2, RPBE are single points at those structures, and not their own minima or saddles. HSE06's rVV10 has our DFT code's own fitted damping. RPBE has no dispersion. Each value under energies includes the change that r²SCAN+rVV10 gave on a Γ-centred 3×3 k-mesh. The periodic cell is neutral, with one guest, and the sheet free-standing, with no substrate, metal film or field. Energies are static, with no zero-point or thermal terms, and with collinear spin and no spin–orbit coupling.", "search": "The learned potential PET-MAD-S 1.6 proposed the structures: it dropped the atom on up to ten spots of each face (or of one, where they're alike) and put it at 16 random places in the sheet, all within 3.8 Å of the defect's middle. The minima and tops given here were then relaxed in r²SCAN+rVV10, with every atom free and the cell fixed, the tops by a climbing elastic band. The atom was also dropped into the widest channel, and straight over the potential's best landing, in r²SCAN+rVV10 itself. The path is the lowest over all those hops, which may be joined through copies by symmetry. Hops that looked far lower than the highest weren't climbed. No path was tried on which the atom stays behind in place of one of the sheet's, so a lower route may exist.", "lab_check": "The barriers are unchecked, as we found no measured one for a metal's passage through a known opening. Against related measurements, mostly on supported sheets or bulk crystals, r²SCAN+rVV10 missed two of our marks. Taking a top under the free atom's energy plus 0.3 eV as passable, it gave 4 of 5 reported outcomes (3 of them inferred with DFT's help), but not the only one that was blocked, Au at bilayer silica. For K on graphene it gave a binding 46% (0.46 eV) stronger, and a height just over 7% lower, than those on graphite, against marks of 25% and 7%. It met our marks on 6 bond lengths in graphene's holes (1.2% off on average; 4 are EXAFS fits of N-doped carbon powders) and on adatoms' sites and magnetism (5 of 6 right, but not Co's site).", "known_errors": "The search can miss a lower path or minimum. A second one, with other random starts and twice the effort, moved 5 of 58 random cases' barriers by over 0.1 eV: one down by 0.4 eV (53%), and four up by 8 to 14%. Another learned potential led DFT to a barrier over 0.1 eV lower in 2 of 27 (by 4 to 5%), and to such a deeper minimum in 1 of 28 (by 7% of its binding). Cells about twice as large moved 10 barriers by 0.05 eV on average (1.5% of their mean, but 45% of the smallest), and their binding energies by up to 7%, though the cases that depend most on the k-mesh weren't among them. In 4 cases VASP, on the same structures, differed by up to 0.02 eV in the barrier (at most 8%) and up to 0.13 eV in the binding energy (29% of that one).", "definitions": "A minimum counts if the guest has pulled none of the sheet's atoms from its place and lies within 4.6 Å of the defect's axis, or else only where no other was found. A landing is the lowest such one that an atom dropped from that side relaxed into, which can lie within the sheet, or at which the proposed paths stopped at over 2.1 Å from the middle on that side, if the way from there has the same top. A barrier is the path's top over that landing, so it leaves out the energy to get away again afterwards. The binding energy is the free atom's and the empty sheet's, less that of the deepest minimum that counts, which needn't lie on the path. A height is over the sheet's middle plane, as that lies about the atom. The solid metal is bcc Fe.", "empty_sheet": {"cell": "W26S48", "unstrained_lattice_constant_A": 3.17, "faces_are_alike": true, "widest_straight_channel_radius_to_the_nuclei_A": 3.11, "cell_moment_muB": {"r²SCAN+rVV10": 4.0, "HSE06+rVV10": 4.0, "rev-vdW-DF2": 2.0, "RPBE": 4.0}, "highest_filled_and_lowest_empty_level_from_the_upper_vacuum_eV": {"r²SCAN+rVV10": [-5.6, -5.21], "HSE06+rVV10": [-5.9, -5.0]}, "about": "This is the lowest form that was found from starts near the plain cut. One whose atoms have hopped to other sites could be lower.", "largest_move_as_the_opening_relaxed_A": 0.34}, "free_atom_moment_muB": {"r²SCAN+rVV10": 4.0, "HSE06+rVV10": 4.0, "rev-vdW-DF2": 4.0, "RPBE": 4.0}, "outcome": "From above the atom relaxes as far as it does from below, so no barrier was found on the way in. What holds it back is the depth of its minimum. In r²SCAN+rVV10 the opening holds the atom 4.6 eV more tightly than the perfect sheet does, so getting away costs more than passing.", "energies": {"barrier_from_above_eV": {"r²SCAN+rVV10": 0.0}, "binding_energy_eV": {"r²SCAN+rVV10": 6.26, "HSE06+rVV10": 5.68, "rev-vdW-DF2": 6.27, "RPBE": 5.74}, "deepest_minimum_over_the_solid_metal_eV": {"r²SCAN+rVV10": -1.37}, "deepest_minimum_over_an_adatom_on_the_perfect_sheet_eV": {"r²SCAN+rVV10": -4.6, "HSE06+rVV10": -5.05, "rev-vdW-DF2": -4.32, "RPBE": -4.52}}, "agreement": {"binding_energy": "The 4 functionals span 0.59 eV (9% of r²SCAN+rVV10's value), and agree on the sign."}, "landing_from_above": {"height_A": 0.0, "nearest_neighbours_A": {"W": [2.98, 2.98, 2.98, 2.98, 2.98, 2.98]}, "guest_hirshfeld_moment_muB": 3.48, "guest_bader_charge_e": 0.38, "largest_move_of_a_sheet_atom_A": 0.21, "cell_moment_muB": {"r²SCAN+rVV10": 2.0, "HSE06+rVV10": 2.0, "rev-vdW-DF2": 2.0, "RPBE": 2.0}, "highest_filled_and_lowest_empty_level_from_the_upper_vacuum_eV": {"r²SCAN+rVV10": [-5.74, -5.58], "HSE06+rVV10": [-6.01, -5.49]}}, "structures": {"about": "Cartesian positions in Å, from r²SCAN+rVV10, of the guest and of 24 of the sheet's atoms about its way.", "cell": [[14.265, 8.236, 0.0], [-14.265, 8.236, 0.0], [0.0, 0.0, 17.0]], "empty": ["W 3.11 -0.20 0.00", "S 4.69 -0.93 1.57", "S 4.69 -0.93 -1.57", "S -2.88 1.66 1.50", "S -2.88 1.66 -1.50", "W -1.35 2.82 0.00", "S -1.54 4.54 1.58", "S -1.54 4.54 -1.58", "W 1.37 2.82 0.00", "S 2.90 1.68 1.51", "S 2.90 1.68 -1.51", "S 1.55 4.55 1.58", "S 1.55 4.55 -1.58", "W -1.76 -2.60 0.00", "S -0.01 -3.35 1.51", "S -0.01 -3.35 -1.51", "W 1.73 -2.59 0.00", "S 3.15 -3.60 1.57", "S 3.15 -3.60 -1.57", "S -3.16 -3.61 1.58", "S -3.16 -3.61 -1.58", "S -4.70 -0.94 1.58", "S -4.70 -0.94 -1.58", "W -3.11 -0.24 0.00"], "landing_from_above": ["Fe 0.00 0.00 0.00", "W 2.98 -0.08 0.00", "S 4.62 -0.88 1.55", "S 4.62 -0.88 -1.55", "S -2.99 1.73 1.55", "S -2.99 1.73 -1.55", "W -1.42 2.62 0.00", "S -1.55 4.44 1.55", "S -1.55 4.44 -1.55", "W 1.42 2.62 0.00", "S 2.99 1.73 1.55", "S 2.99 1.73 -1.55", "S 1.55 4.44 1.55", "S 1.55 4.44 -1.55", "W -1.56 -2.54 0.00", "S 0.00 -3.45 1.55", "S 0.00 -3.45 -1.55", "W 1.56 -2.54 0.00", "S 3.07 -3.56 1.55", "S 3.07 -3.56 -1.55", "S -3.07 -3.56 1.55", "S -3.07 -3.56 -1.55", "S -4.62 -0.88 1.55", "S -4.62 -0.88 -1.55", "W -2.97 -0.08 0.00"]}, "run_times": ["relaxation with r²SCAN+rVV10 in our DFT code (3 atoms): 5 s on 8 vCPUs (AMD EPYC).", "starting structures, relaxed by the learned potential PET-MAD-S 1.6 (74 atoms): 61 s on 4 vCPUs (AMD EPYC).", "r²SCAN+rVV10 relaxations in our DFT code, with searches for lower electronic states, 25 runs (74 to 75 atoms): 188 to 1,423 s each on 16 vCPUs (AMD EPYC, Intel Xeon).", "a search for resting places and paths, by the learned potential PET-MAD-S 1.6 (75 atoms): 299 s on 8 vCPUs (AMD EPYC).", "single points in our DFT code, with searches for lower electronic states, by r²SCAN+rVV10, rev-vdW-DF2, RPBE, 3 runs (1 to 75 atoms): 396 to 3,325 s each on 16 vCPUs (AMD EPYC, Intel Xeon).", "HSE06+rVV10 single point in our DFT code, started from r²SCAN+rVV10's, with searches for lower electronic states (75 atoms): 127 s on one H100.", "HSE06+rVV10 single point in our DFT code, started from r²SCAN+rVV10's, with searches for lower electronic states, 2 runs (1 to 74 atoms): 28 to 86 s each on one H200.", "r²SCAN+rVV10 relaxation of the solid metal in our DFT code (1 atoms): 9 s on 8 vCPUs (AMD EPYC)."]}